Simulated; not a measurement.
{"formula": "KLiSbBr6", "space_group": "P312", "property": "relaxed structure and formation energy", "method": {"name": "r²SCAN+rVV10", "program": "dft"}, "notes": ["A learned potential took the relaxation's first steps, and DFT finished it. No distortion of lower symmetry was looked for, except any that an order of spins or orbitals brings, so the crystal may be unstable against one.", "The values with spin–orbit coupling rest on a further run, with no atom moved and the spins started along c. All the others leave it out.", "The hull is built from a list of measured and predicted phases of these elements, in the same method. Most of those were relaxed by a learned potential and then loosely by DFT, which in a few left the potential's cell as it was.", "The formation energy is relative to bcc K, bcc Li, rhombohedral Sb and solid Br₂.", "Our list of phases has no other structure of this formula, so none was compared.", "Its gap is called direct or indirect in the zone of the magnetic cell, which is twice as large as the crystal's primitive cell and folds its bands.", "r²SCAN+rVV10 can choose the wrong magnetic order, or give one to a crystal that really has none."], "caution": "Some of these results are doubtful; see the notes after them.", "structure": {"cell": {"a": 6.956, "c": 7.002}, "sites": [["K", "1a", 0, 0, 0], ["Li", "1d", "1/3", "2/3", 0.5], ["Sb", "1f", "2/3", "1/3", 0.5], ["Br", "6l", 0.3695, 0.0009, 0.7227]], "relaxed_in": "r²SCAN+rVV10", "before_relaxation": {"source": "a calculated one from the Alexandria database", "space_group": "P312", "cell": {"a": 7.099, "c": 7.342}, "sites": [["K", "1a", 0, 0, 0], ["Li", "1d", "1/3", "2/3", 0.5], ["Sb", "1f", "2/3", "1/3", 0.5], ["Br", "6l", 0.3737, 0.0026, 0.7149]]}}, "values": {"formation_energy_eV_per_atom": -1.103, "energy_above_hull_meV_per_atom": 48, "cohesive_energy_eV_per_atom": 2.68, "band_gap_eV": 0.23, "gap_is_direct": false, "least_direct_gap_eV": 0.37, "density_g_per_cm3": 3.66, "volume_Å3_per_atom": 32.6, "magnetic_order": "antiferromagnetic", "kind_of_order_is_decided_in_this_method": false, "net_moment_μB_per_formula_unit": 0.0, "formation_energy_with_spin_orbit_eV_per_atom": -1.099, "band_gap_with_spin_orbit_eV": 0.21, "dimensions_of_bonding": 3, "is_polar": false, "nearest_neighbours_Å": {"Li–Br": 2.7, "Sb–Br": 2.7, "K–Br": 3.22}, "neighbours": {"K": "6 Br at 3.22 Å [KBr₆ octahedron]", "Li": "6 Br at 2.70 Å [LiBr₆ octahedron, angles 84 to 97°]", "Sb": "6 Br at 2.70 Å [SbBr₆ octahedron, angles 84 to 97°]", "Br": "1 Sb at 2.70 Å, 1 Li at 2.70 Å and 1 K at 3.22 Å"}, "lowest_mixture_of_other_formulas": [{"formula": "KSbBr6", "space_group": "C2/c", "share_of_atoms": 0.444, "formation_energy_eV_per_atom": -0.874, "structure_is_from": "Alexandria"}, {"formula": "K3Sb2Br9", "space_group": "P2_1/c", "share_of_atoms": 0.259, "formation_energy_eV_per_atom": -1.264, "structure_is_by_analogy": true}, {"formula": "LiBr", "space_group": "Fm-3m", "share_of_atoms": 0.222, "formation_energy_eV_per_atom": -1.736, "structure_is_from": "the Materials Project"}, {"formula": "SbBr3", "space_group": "Pnma", "share_of_atoms": 0.074, "formation_energy_eV_per_atom": -0.663, "structure_is_from": "the Materials Project"}], "energy_above_that_mixture_meV_per_atom": 48}, "notes_on_the_results": {"notes": ["Through its 6 Br, Li shares edges with 3 Sb. Through its 6 Br, Sb shares edges with 3 Li. That count leaves out K.", "The magnetic order is undecided, since the lowest states are too close to rank with confidence.", "The gap depends on the order: in r²SCAN+rVV10 and on the same k-points, another state, with a net moment of 1.0 μB per formula unit, has no gap.", "Spin–orbit coupling changes the gap by at most a third, and on average narrows the direct gaps by under a third of the least one, so the bands are taken not to be inverted by it.", "In r²SCAN+rVV10, a gap as narrow as this crystal's is often half the real one, or less.", "By the formula's charges, its Sb has a partly filled s shell, so in the real crystal those ions may split into two valences, and have no moments. In our tests the lowest forms of BaBiO₃, SrBiO₃ and BiO₂ had two Bi sites and no moments."], "on_the_method": {"known_error": "On compounds with a large volume per atom in our tests, it missed measured formation enthalpies by 0.06 eV per atom and volumes by 1.7% on average. Its competing phases and elements may have used any of our builds. Put on one zero, their energies agreed within 0.13 meV per atom in nine of ten, but about one magnetic run in fifty ended in another state."}}, "run_times": {"relaxation_and_ground_state": ["The learned potential PET-MAD, first guess at the structure, which DFT may not use (9 atoms): 12 s on 4 vCPUs (AMD EPYC).", "r²SCAN+rVV10 single point, 5 runs (9 atoms): from 9 s (81 k-points, light settings) to 23 s (96 k-points, spin-polarised, light settings) on 4 vCPUs (Intel Xeon), summing to 84 s.", "r²SCAN+rVV10 single point, 6 runs (spin-polarised): from 10 s (9 atoms, 392 k-points) to 39 s (18 atoms, 196 k-points) on 16 vCPUs (Intel Xeon), summing to 1.8 min.", "r²SCAN+rVV10 relaxation (9 atoms, 150 k-points, spin-polarised, 6 steps): 24 s on 16 vCPUs (Intel Xeon).", "r²SCAN+rVV10 single point with band energies, 3 runs (18 atoms, spin-polarised): from 14 s (32 k-points, bands at 10 k-points) to 45 s (196 k-points, bands at 21 k-points) on 16 vCPUs (Intel Xeon), summing to 80 s.", "r²SCAN+rVV10+SOC single point with band energies, 2 runs (18 atoms, 32 k-points): 29 s (bands at 10 k-points) and 32 s (with a search for the band edges over many further k-points) on 16 vCPUs (Intel Xeon).", "Together these used 79 vCPU-minutes."]}}